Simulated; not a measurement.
{"formula": "YTe3", "space_group": "Cmcm", "property": "pair of antisites", "of": {"defect": "Te and Y on each other's sites", "charge": 0}, "method": {"name": "r²SCAN+rVV10 supercell, relaxed in a fixed cell", "program": "dft", "known_error": "It wasn't checked against measurement; in our tests larger cells changed it by up to 0.52 eV, and may change it by more where the two atoms aren't neighbours or leave their sites."}, "notes": ["Two nearby atoms of unlike elements, from among Te and Y, were exchanged in a supercell of 48 atoms that repeats every 9.7 Å, and all atoms were relaxed in the fixed cell.", "An element's sites are numbered in the order in which the structure lists them.", "The values leave out spin–orbit coupling."], "structure": {"cell": {"a": 4.271, "b": 25.746, "c": 4.363}, "sites": [["Y", "4c", 0, 0.1702, 0.25], ["Te", "4c", 0, 0.2942, 0.25], ["Te", "4c", 0, 0.5726, 0.25], ["Te", "4c", 0, 0.9272, 0.25]], "relaxed_in": "r²SCAN+rVV10", "starting_structure": "a calculated one from the Materials Project"}, "values": {"energy_to_exchange_two_nearby_atoms_eV": 1.85}, "ground_state": {"method": "r²SCAN+rVV10", "program": "dft", "energy_above_hull_meV_per_atom": 0, "magnetic_order": "none"}, "notes_on_the_results": {"notes": ["The cheapest pair is Te2–Y (3.30 Å), whose exchange takes 1.85 eV.", "The mean distance to the atoms that were nearest to each site goes from 3.13 to 3.43 Å with Y on Te2's site (1 Y and 5 Te, which end at 3.11 to 4.45 Å) and from 3.24 to 3.54 Å with Te on Y's site (8 Te and 1 Y, which end at 2.94 to 4.22 Å). Those atoms are each site's nearest before the swap, and needn't be so afterwards. The distances that shorten by 0.4 Å or more, to under 3.6 Å, are 5 Te–Y from 4.31 to 3.26 Å. In all, 1 Te and 1 Y move by 1.3 Å.", "The final run's finer k-points lowered the swap's energy by 0.09 eV, which is included. A learned potential (PET-OMat) gave DFT its first guesses, and found no other low minimum by pushing the atoms around this pair, leaving aside any in which it goes back. Also relaxed: Te3–Y (3.32 Å), 0.06 eV higher. A further pair was relaxed only with that potential, which puts Te1–Y (3.19 Å) higher, though it can misrank them."]}, "run_times": {"this_property": ["The learned potential PET-OMat, relaxations of a supercell with an antisite pair (48 atoms, 3 defect positions): 40 s on 16 vCPUs (AMD EPYC).", "r²SCAN+rVV10 relaxation in a fixed cell, 3 runs (48 atoms, 12 k-points): from 46 s (4 steps) to 54 s (6 steps) on 16 vCPUs (AMD EPYC), summing to 2.5 min.", "r²SCAN+rVV10 single point, 3 runs: from 22 s (8 atoms, 576 k-points) to 3.6 min (48 atoms, 96 k-points) on 16 vCPUs (AMD EPYC), summing to 6.8 min.", "r²SCAN+rVV10 single point (8 atoms, 72 k-points): 14 s on 4 vCPUs (AMD EPYC).", "Together these used 2.7 vCPU-hours.", "Its runs, timed or not, include those on the perfect crystal."]}}